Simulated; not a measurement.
{"formula": "Ag2HgSiTe4", "space_group": "I-42m", "property": "lattice thermal conductivity", "of": {"temperature_K": 300}, "method": {"name": "the phonons' Boltzmann equation with three-phonon, four-phonon and isotope scattering, and wave-like tunnelling between branches, on forces from r²SCAN+rVV10", "program": "The DFT code, phono3py 4.13 and FourPhonon 1.3, with our own scripts for the force constants", "known_error": "In our test of r²SCAN near 300 K on 7 crystals with such strongly damped phonons, it was typically a factor of 1.4 from the measured value, and mostly too low."}, "notes": ["The crystal is taken as perfectly ordered, and any mixing of its elements on one kind of site, as in a solid solution, would usually lower the conductivity, and greatly if their masses differ widely.", "The conductivity is a mean over directions, for the perfect lattice as it is at 0 K, whether or not that survives to this temperature.", "The force constants were fitted to the forces in 140 randomly displaced supercells, without the long-range forces of Born charges, for which the crystal's gap in r²SCAN+rVV10 is too narrow.", "The strongest bonds set the cubic forces' share, which says little of a loosely held atom.", "The carriers' medians are weighted by the heat that each mode carries, and that of the free path needn't be the product of the other two. These medians follow whichever modes still carry the heat, so more scattering can raise them.", "Branches are counted from the lowest at each wavevector.", "The phonons' mesh has 1,210 wavevectors, and a listed mode's share of the heat is that of all its equivalent wavevectors together. The modes nearest Γ also stand for the longer waves that the mesh misses, so their shares, and those of the lowest frequencies, depend on the mesh. The four-phonon rates are sampled at random, so the lifetime and share of a mode that is scattered mostly that way can be far off.", "Tunnelling between branches is in the conductivity, and is left out of the shares of the heat and of the medians.", "The grains' walls are taken to scatter every phonon. The values by axis within one grain have the bulk crystal's tunnelling.", "Wavevectors q are in the reciprocal axes of the conventional cell.", "The values leave out spin–orbit coupling.", "The remaining notes are on the crystal's structure and ground state.", "r²SCAN+rVV10 puts Cu's and Ag's filled d levels too high, so such a compound's gap is typically 0.6 to 1.1 eV too narrow, and can close.", "With spin–orbit coupling a gap in r²SCAN+rVV10 is usually too narrow, so it needn't be nearer the real one than the gap without."], "caution": "Some of these results are doubtful; see the notes after them.", "structure": {"cell": {"a": 6.278, "c": 12.58}, "sites": [["Ag", "4d", 0, 0.5, 0.25], ["Hg", "2a", 0, 0, 0], ["Si", "2b", 0, 0, 0.5], ["Te", "8i", 0.2271, 0.2271, 0.378]], "relaxed_in": "r²SCAN+rVV10", "starting_structure": "a calculated one, made by putting other elements into a structure from the Materials Project or the Crystallography Open Database and relaxing it with the learned potential PET-OMat"}, "values": {"conductivity_W_per_m_K": 0.45, "conductivity_by_axis_W_per_m_K": {"a": 0.47, "b": 0.47, "c": 0.39}, "isotopically_pure_conductivity_W_per_m_K": 0.45, "conductivity_in_100_nm_grains_W_per_m_K": 0.38, "conductivity_by_axis_within_one_100_nm_grain_W_per_m_K": {"a": 0.41, "b": 0.41, "c": 0.33}, "frequency_below_which_heat_is_carried_in_100_nm_grains_cm-1": {"50%": 24, "90%": 81}, "percent_of_heat_by_the_lowest_three_branches_in_100_nm_grains": 47, "lattice_thermal_diffusivity_mm2_per_s": 0.35, "isochoric_heat_capacity_MJ_per_m3_K": 1.28, "heat_carriers": {"median_free_path_nm": 10, "median_speed_km_per_s": 1.1, "median_lifetime_ps": 7.8, "percent_of_heat_capacity_that_carries_half_the_heat": 0.66}, "frequency_below_which_heat_is_carried_cm-1": {"50%": 22, "90%": 77}, "percent_of_heat_by_frequency_cm-1": {"0 to 10": 17, "10 to 20": 29, "20 to 30": 21, "30 to 40": 6, "40 to 50": 5, "50 to 60": 3, "60 to 70": 6, "70 to 80": 5, "80 to 90": 2, "90 to 100": 2, "over 100": 4}, "percent_of_heat_by_branch": {"1": 25, "2": 23, "3": 7, "4": 2, "5": 13, "6": 7, "7 to 24": 24}, "modes_that_carry_the_most_heat": [{"branch": 1, "at": "q = (1/11, 0, 1/5)", "equivalent_wavevectors": 8, "frequency_cm-1": 8, "speed_km_per_s": 1.1, "lifetime_ps": 91, "percent_of_heat": 5.4}, {"branch": 2, "at": "q = (1/11, 0, 0)", "equivalent_wavevectors": 4, "frequency_cm-1": 8, "speed_km_per_s": 1.6, "lifetime_ps": 51, "percent_of_heat": 3.8}, {"branch": 2, "at": "q = (1/11, 0, 1/5)", "equivalent_wavevectors": 8, "frequency_cm-1": 12, "speed_km_per_s": 1.5, "lifetime_ps": 32, "percent_of_heat": 3.7}, {"branch": 5, "at": "q = (1/11, 0, 1/5)", "equivalent_wavevectors": 8, "frequency_cm-1": 23, "speed_km_per_s": 2.7, "lifetime_ps": 9.6, "percent_of_heat": 3.6}, {"branch": 5, "at": "q = (1/11, 1/11, 0)", "equivalent_wavevectors": 4, "frequency_cm-1": 22, "speed_km_per_s": 2.9, "lifetime_ps": 14, "percent_of_heat": 2.9}, {"branch": 1, "at": "q = (1/11, 1/11, 0)", "equivalent_wavevectors": 4, "frequency_cm-1": 8, "speed_km_per_s": 1.1, "lifetime_ps": 93, "percent_of_heat": 2.8}, {"branch": 1, "at": "q = (1/11, 1/11, 1/5)", "equivalent_wavevectors": 8, "frequency_cm-1": 11, "speed_km_per_s": 1.1, "lifetime_ps": 44, "percent_of_heat": 2.6}, {"branch": 2, "at": "q = (1/11, 1/11, 1/5)", "equivalent_wavevectors": 8, "frequency_cm-1": 11, "speed_km_per_s": 1.1, "lifetime_ps": 42, "percent_of_heat": 2.6}], "heat_capacity_weighted_anharmonic_linewidth_percent_of_frequency": 7.2, "cubic_forces_at_classical_thermal_displacements_percent_of_harmonic": 24, "four_phonon_percent_of_heat_carrying_phonons_scattering": 38, "tunnelling_percent_of_conductivity": 23}, "ground_state": {"method": "r²SCAN+rVV10", "program": "dft", "energy_above_hull_meV_per_atom": 15, "magnetic_order": "none"}, "notes_on_the_results": {"notes": ["The conductivity would be 92% higher without four-phonon scattering, and 1% lower in the relaxation-time approximation. The rise without four-phonon scattering is more than those collisions' share suggests, partly since it rests on modes with little other scattering, which are sampled coarsely.", "Our own correction for the longest sound waves, which phono3py's mesh samples poorly, gives 10% of the conductivity.", "Tunnelling isn't calculated again for the mean values without four-phonon scattering, with one isotope of each element and in grains, but is held at 0.10 W/(m K).", "By the fitted force constants, the lowest optical mode at Γ is 17 cm⁻¹, moving the atoms mostly perpendicular to c, with 39% of its kinetic energy on Hg, 32% on Te and 28% on Ag; and the lowest mode of the waves that double the cell, at the zone-boundary point q = (0, 0, 1), is 13 cm⁻¹, with 62% of its kinetic energy on Ag and 38% on Te. Under 40 cm⁻¹ the fit can be off by tens of cm⁻¹, and can hide a weak instability.", "At 300 K its phonons are strongly damped. Heat then also shifts their frequencies, which is left out, and can change the value by a third or more.", "A separate calculation of its harmonic spectrum, by frozen waves, found no imaginary mode at its own wavevectors."]}, "run_times": {"this_property": ["Drawing of randomly displaced supercells: 1 s on 4 vCPUs (AMD EPYC).", "r²SCAN+rVV10 single point, 144 runs: from 21 s (32 atoms, 24 k-points) to 2.6 min (40 atoms, 60 k-points) on 16 vCPUs, summing to 86 min.", "phono3py and FourPhonon, phonon Boltzmann transport with three-phonon scattering and randomly sampled four-phonon processes, after a fit of force constants to given forces (8 atoms, 1,210 three-phonon q-points): 2.5 min on 16 vCPUs (Intel Xeon).", "Together these used 24 vCPU-hours."]}}